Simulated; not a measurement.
{"series": "The ions of M(CO)5(NH3), in the gas", "what_changes": "the central atom, M", "about": "These values are gathered from the members' own records, and the series may have further members that aren't given here. A pair of members is compared in the methods that have both. The methods disagree on it if two put it in opposite orders, each by more than any stated margin, and it's otherwise too close to tell if one is within that margin. Signs are counted likewise. A percentage is null where the mean size is within the margin. Agreement between methods doesn't show that they're right.", "quantities": [{"quantity": "the vertical ionisation energy, in eV", "methods_and_checks": ["Single points in PySCF, in a triple-zeta basis with diffuse functions (quadruple zeta for CCSD(T)), on ωB97X-D3(BJ) structures, with a shared spin–orbit shift and, unless the value is vertical, zero-point energy. A member may never have been made. The check that follows covers only the members that are marked as within it. On 24 measured vertical ionisation energies of transition metals' compounds (d⁰ and d¹⁰ halides and oxides, metallocenes and two carbonyls), ωB97M-V is off by a mean of 0.22 eV (2.3%), which passes the limit of 5% that was set beforehand, as do its trends."], "members": [{"member": "Cr(CO)5(NH3)", "note": "The double hybrid lies 0.64 eV outside the other functionals' range for this value. Either side may be wrong, as where one determinant describes a species badly.", "ωB97M-V": 7.26, "PBE0-D3(BJ)": 7.55, "r²SCAN-D4": 7.77, "B2GP-PLYP-D3(BJ)": 8.41}, {"member": "W(CO)5(NH3)", "note": "ωB97M-V lies 0.34 eV outside the other functionals' range for this value, so the main value is unsure. In smaller compounds of transition metals where it did so, CCSD(T) usually lay towards the others.", "ωB97M-V": 7.35, "PBE0-D3(BJ)": 7.69, "r²SCAN-D4": 7.79, "B2GP-PLYP-D3(BJ)": 7.75}], "agreement": {"margin": 0.05, "all methods": {"on_each_member's_sign": {"agree": 2, "disagree": 0}, "on_each_pair's_order": {"agree": 0, "disagree": 1}}, "PBE0-D3(BJ) against ωB97M-V": {"on_each_member's_sign": {"agree": 2, "disagree": 0}, "on_each_pair's_order": {"agree": 1, "disagree": 0}, "mean_difference": 0.315, "mean_absolute_difference_as_percent_of_the_mean_size": 4.3, "mean_absolute_difference_in_changes_between_members_as_percent_of_their_mean_size": 55.6}, "r²SCAN-D4 against ωB97M-V": {"on_each_member's_sign": {"agree": 2, "disagree": 0}, "on_each_pair's_order": {"agree": 0, "disagree": 0, "too_close_to_tell": 1}, "mean_difference": 0.475, "mean_absolute_difference_as_percent_of_the_mean_size": 6.5, "mean_absolute_difference_in_changes_between_members_as_percent_of_their_mean_size": 77.8}, "B2GP-PLYP-D3(BJ) against ωB97M-V": {"on_each_member's_sign": {"agree": 2, "disagree": 0}, "on_each_pair's_order": {"agree": 0, "disagree": 1}, "mean_difference": 0.775, "mean_absolute_difference_as_percent_of_the_mean_size": 10.6, "mean_absolute_difference_in_changes_between_members_as_percent_of_their_mean_size": 833.3}}}, {"quantity": "the adiabatic ionisation energy, in eV", "methods_and_checks": ["Single points in PySCF, in a triple-zeta basis with diffuse functions (quadruple zeta for CCSD(T)), on ωB97X-D3(BJ) structures, with a shared spin–orbit shift and, unless the value is vertical, zero-point energy. A member may never have been made. Each ion has the lowest form that any start reached. Other isomers weren't searched for, and may lie lower. The check that follows covers only the members that are marked as within it. On 23 measured adiabatic ionisation energies of transition metals' compounds (small oxides, carbonyls, Cp compounds and three monofluorides), ωB97M-V is off by a mean of 0.22 eV (2.9%), which passes the limit of 5% that was set beforehand, as do its trends."], "members": [{"member": "Cr(CO)5(NH3)", "note": "ωB97M-V lies 0.47 eV outside the other functionals' range for this value, so the main value is unsure. In smaller compounds of transition metals where it did so, CCSD(T) usually lay towards the others. The double hybrid lies 0.71 eV outside the other functionals' range for this value. Either side may be wrong, as where one determinant describes a species badly.", "ωB97M-V": 6.8, "PBE0-D3(BJ)": 7.27, "r²SCAN-D4": 7.61, "B2GP-PLYP-D3(BJ)": 8.32}, {"member": "W(CO)5(NH3)", "note": "ωB97M-V lies 0.43 eV outside the other functionals' range for this value, so the main value is unsure. In smaller compounds of transition metals where it did so, CCSD(T) usually lay towards the others.", "ωB97M-V": 7.15, "PBE0-D3(BJ)": 7.58, "r²SCAN-D4": 7.74, "B2GP-PLYP-D3(BJ)": 7.65}], "agreement": {"margin": 0.05, "all methods": {"on_each_member's_sign": {"agree": 2, "disagree": 0}, "on_each_pair's_order": {"agree": 0, "disagree": 1}}, "PBE0-D3(BJ) against ωB97M-V": {"on_each_member's_sign": {"agree": 2, "disagree": 0}, "on_each_pair's_order": {"agree": 1, "disagree": 0}, "mean_difference": 0.45, "mean_absolute_difference_as_percent_of_the_mean_size": 6.5, "mean_absolute_difference_in_changes_between_members_as_percent_of_their_mean_size": 11.4}, "r²SCAN-D4 against ωB97M-V": {"on_each_member's_sign": {"agree": 2, "disagree": 0}, "on_each_pair's_order": {"agree": 1, "disagree": 0}, "mean_difference": 0.7, "mean_absolute_difference_as_percent_of_the_mean_size": 10.0, "mean_absolute_difference_in_changes_between_members_as_percent_of_their_mean_size": 62.9}, "B2GP-PLYP-D3(BJ) against ωB97M-V": {"on_each_member's_sign": {"agree": 2, "disagree": 0}, "on_each_pair's_order": {"agree": 0, "disagree": 1}, "mean_difference": 1.01, "mean_absolute_difference_as_percent_of_the_mean_size": 14.5, "mean_absolute_difference_in_changes_between_members_as_percent_of_their_mean_size": 291.4}}}, {"quantity": "the adiabatic electron affinity, in eV", "methods_and_checks": ["Single points in PySCF, in a triple-zeta basis with diffuse functions (quadruple zeta for CCSD(T)), on ωB97X-D3(BJ) structures, with a shared spin–orbit shift and, unless the value is vertical, zero-point energy. A member may never have been made. Each ion has the lowest form that any start reached. Other isomers weren't searched for, and may lie lower. The check that follows covers only the members that are marked as within it. On 36 measured adiabatic electron affinities of transition metals' compounds (mostly oxides and carbonyls, with only two halides), ωB97M-V is off by a mean of 0.20 eV (9.8%), which passes the limit of 12% that was set beforehand, as do its trends."], "members": [{"member": "Cr(CO)5(NH3)", "note": "Cr(CO)5(NH3)⁻ has 1 stretched or broken Cr–N bond (3.55 Å). Without the long bond, its pieces are C5CrO5 (Hirshfeld charge -0.97) and NH3 (Hirshfeld charge -0.03). So this value isn't comparable with an intact ion's. In the reference determinant of B2GP-PLYP-D3(BJ), Cr(CO)5(NH3)⁻ is a mixture of spins (⟨S²⟩ is 1.08, against 0.75 for a pure doublet), which makes B2GP-PLYP-D3(BJ) less sure.", "ωB97M-V": 0.92, "PBE0-D3(BJ)": 1.18, "r²SCAN-D4": 1.33, "B2GP-PLYP-D3(BJ)": 0.51}, {"member": "W(CO)5(NH3)", "note": "W(CO)5(NH3)⁻ has 1 stretched or broken W–N bond (3.50 Å). Without the long bond, its pieces are C5O5W (Hirshfeld charge -0.97) and NH3 (Hirshfeld charge -0.03). So this value isn't comparable with an intact ion's. In B2GP-PLYP-D3(BJ) the first search's form of W(CO)5(NH3)⁻ is lower than the one given, by up to 0.04 eV.", "ωB97M-V": 0.85, "PBE0-D3(BJ)": 1.01, "r²SCAN-D4": 1.13, "B2GP-PLYP-D3(BJ)": 0.82}], "agreement": {"margin": 0.05, "all methods": {"on_each_member's_sign": {"agree": 2, "disagree": 0}, "on_each_pair's_order": {"agree": 0, "disagree": 1}}, "PBE0-D3(BJ) against ωB97M-V": {"on_each_member's_sign": {"agree": 2, "disagree": 0}, "on_each_pair's_order": {"agree": 1, "disagree": 0}, "mean_difference": 0.21, "mean_absolute_difference_as_percent_of_the_mean_size": 23.7, "mean_absolute_difference_in_changes_between_members_as_percent_of_their_mean_size": 142.9}, "r²SCAN-D4 against ωB97M-V": {"on_each_member's_sign": {"agree": 2, "disagree": 0}, "on_each_pair's_order": {"agree": 1, "disagree": 0}, "mean_difference": 0.345, "mean_absolute_difference_as_percent_of_the_mean_size": 39.0, "mean_absolute_difference_in_changes_between_members_as_percent_of_their_mean_size": 185.7}, "B2GP-PLYP-D3(BJ) against ωB97M-V": {"on_each_member's_sign": {"agree": 2, "disagree": 0}, "on_each_pair's_order": {"agree": 0, "disagree": 1}, "mean_difference": -0.22, "mean_absolute_difference_as_percent_of_the_mean_size": 24.9, "mean_absolute_difference_in_changes_between_members_as_percent_of_their_mean_size": 542.9}}}, {"quantity": "the peak of the total cross section for ionisation by electrons, in Å²", "methods_and_checks": ["The binary-encounter-Bethe (BEB) model, on PySCF's Hartree–Fock orbitals with its threshold moved to DFT's ionisation energy, or on G₀W₀'s levels from ωB97X-D3(BJ). Both have core potentials beyond Ne. On 1 measured peak cross section of a transition metal's compound, BEB on Hartree–Fock's levels is off by 0.30 Å² (2.0%), but that is too few to judge."], "members": [{"member": "Cr(CO)5(NH3)", "BEB on Hartree–Fock's levels": 19.8, "BEB on G₀W₀'s levels": 23.3}, {"member": "W(CO)5(NH3)", "BEB on Hartree–Fock's levels": 21.9, "BEB on G₀W₀'s levels": 25.5}], "agreement": {"BEB on G₀W₀'s levels against BEB on Hartree–Fock's levels": {"on_each_member's_sign": {"agree": 2, "disagree": 0}, "on_each_pair's_order": {"agree": 1, "disagree": 0}, "mean_difference": 3.55, "mean_absolute_difference_as_percent_of_the_mean_size": 17.0, "mean_absolute_difference_in_changes_between_members_as_percent_of_their_mean_size": 4.8}}}, {"quantity": "the mean static electronic polarisability, in Å³", "methods_and_checks": ["ωB97M-V without its VV10 term, in PySCF, with all electrons in x2c-TZVPPall and diffuse functions. The polarisability is the electronic part alone, from the dipole in small static fields. The check that follows covers only the members that are marked as within it. On 16 measured polarisabilities (of hydrides, halides, three metallocenes and OsO4), ωB97M-V is off by a mean of 0.31 Å³ (3.6%), which passes the limit of 6% that was set beforehand, as do its trends."], "members": [{"member": "Cr(CO)5(NH3)", "ωB97M-V": 18.2}, {"member": "W(CO)5(NH3)", "ωB97M-V": 21.2}]}]}